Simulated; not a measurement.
{"formula": "Pd2Ge", "space_group": "P-62m", "property": "surface energy and work function", "of": {"face": "(0 0 0 1)", "terminations": ["Pd3Ge2, with Pd3Ge at 1.76 Å beneath it as cut", "Pd3Ge, with Pd3Ge2 at 1.76 Å beneath it as cut"]}, "method": {"name": "r²SCAN on a slab", "program": "dft", "known_error": "In our r²SCAN tests, work functions were 0.2 eV too low on average and up to 0.7 (37 faces of 16 crystals), and five elements' mean surface energies within 21% of measurement; compounds' are untested."}, "notes": ["The surface stress is rough: in our test on one face of a metal, it went from 0.8 to 1.9 N/m with the mesh and the thickness.", "The cut breaks 23.4 Pd–Ge (2.50 to 2.70 Å) and 23.4 Pd–Pd (2.87 to 2.91 Å) bonds per nm², for the two new faces together.", "The slab's two sides differ, so its energy and stress are their means, and any pair of numbers is in the order of the terminations.", "The slab is bare and stoichiometric. A learned potential (PET-OMat) chose its cut and starting positions, from which r²SCAN relaxed it, with its middle held. A reconstruction may have been missed, and no other thickness was tried."], "caution": "The crystal's structure or ground state is in some doubt; see the notes after the results.", "values": {"mean_surface_energy_J_per_m2": 1.4, "work_function_eV": [4.45, 4.58], "mean_tensile_surface_stress_averaged_over_directions_N_per_m": 0.6, "outer_atoms_move_out_from_slab_middle_A": [{"Pd": -0.07, "Ge": -0.19}, {"Pd": -0.16, "Ge": 0.05}]}, "structure": {"cell": {"a": 6.66, "c": 3.526}, "sites": [["Pd", "3f", 0.3935, 0, 0], ["Pd", "3g", 0.7333, 0, 0.5], ["Ge", "1a", 0, 0, 0], ["Ge", "2d", "1/3", "2/3", 0.5]], "relaxed_in": "r²SCAN", "starting_structure": "a calculated one from the Materials Project", "slab": {"atoms": 36, "thickness_A": 14.1, "surface_cell": {"a": 6.66, "b": 6.66, "gamma": 120.0}}}, "ground_state": {"method": "r²SCAN", "program": "dft", "energy_above_hull_meV_per_atom": 0, "magnetic_order": "none"}, "notes_on_the_results": {"notes": ["The remaining notes are on the crystal's structure and ground state.", "Learned potentials relaxed some other structures of this formula and put them higher, and DFT didn't calculate them, so one may still be lower."]}, "run_times": {"this_property": ["The learned potential PET-OMat, first guess at the structure, which DFT may not use (9 atoms): 9 s on 4 vCPUs (Intel Xeon).", "The learned potential PET-OMat, screening and relaxations of candidate slabs, 3 runs (at most 112 atoms): from 24 s (1 face) to 3.5 min (11 faces) on 16 vCPUs (AMD EPYC), summing to 4.8 min.", "r²SCAN relaxation in a fixed cell, 3 runs (cell with vacuum): from 3.1 min (36 atoms, 36 k-points, 4 steps) to 12 min (45 atoms, 25 k-points, 5 steps) on 16 vCPUs, summing to 22 min.", "r²SCAN single point, 3 runs (cell with vacuum): from 46 s (36 atoms, 81 k-points) to 5.7 min (45 atoms, 64 k-points) on 16 vCPUs, summing to 8.6 min.", "r²SCAN single point, 3 runs (9 atoms): from 42 s (1,539 k-points) to 3.0 min (1,728 k-points) on 4 vCPUs (AMD EPYC), summing to 6.3 min.", "Together these used 9.9 vCPU-hours.", "These runs were for 3 cuts of its faces together."]}}